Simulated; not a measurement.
{"formula": "PrTmS3", "space_group": "P2_1/m", "property": "band gap", "method": {"name": "HSE06, without phonons or spin–orbit coupling", "program": "our DFT code", "known_error": "In our tests on six semiconductors with 4f electrons in the core, HSE06's gap was narrower than the measured one, mostly an edge of absorption, by 0.35 eV on average and by up to 0.6."}, "notes": ["Real 4f levels can lie within the gap, and absorb light below it.", "The remaining notes are on the crystal's structure and ground state.", "A real form can lie above another if it is made at high pressure or temperature. DFT can also misrank two forms, as r²SCAN puts rutile above anatase, and hcp Co above bcc.", "Pr and Tm are calculated as trivalent, with their 4f electrons held in the core, so those moments and levels are left out. Their PAW files are pslibrary's, regenerated with an added f projector that was set by agreement with VASP.", "Tm's empty 4f level may really lie below the conduction band, and narrow the gap."], "structure": {"cell": {"a": 11.027, "b": 3.96, "c": 21.493, "beta": 101.4}, "sites": [["Pr", "2e", 0.0895, 0.25, 0.3641], ["Pr", "2e", 0.2015, 0.25, 0.0367], ["Pr", "2e", 0.3079, 0.25, 0.2335], ["Pr", "2e", 0.6963, 0.25, 0.2658], ["Tm", "2e", 0.0298, 0.25, 0.8509], ["Tm", "2e", 0.1814, 0.25, 0.5459], ["Tm", "2e", 0.4467, 0.25, 0.9166], ["Tm", "2e", 0.5223, 0.25, 0.5871], ["S", "2e", 0.0357, 0.25, 0.2289], ["S", "2e", 0.1264, 0.25, 0.6624], ["S", "2e", 0.254, 0.25, 0.8247], ["S", "2e", 0.3647, 0.25, 0.4646], ["S", "2e", 0.4549, 0.25, 0.1345], ["S", "2e", 0.4945, 0.25, 0.7192], ["S", "2e", 0.6422, 0.25, 0.014], ["S", "2e", 0.6572, 0.25, 0.4017], ["S", "2e", 0.7475, 0.25, 0.6725], ["S", "2e", 0.7961, 0.25, 0.8649], ["S", "2e", 0.9147, 0.25, 0.5358], ["S", "2e", 0.9419, 0.25, 0.0563]], "relaxed_in": "r²SCAN", "starting_structure": "a calculated one from the Materials Project"}, "values": {"band_gap_eV": 1.39, "gap_type": "direct", "valence_top_at": "Γ", "conduction_bottom_at": "Γ", "least_direct_gap_eV": 1.39}, "ground_state": {"method": "r²SCAN", "program": "our DFT code", "energy_above_hull_meV_per_atom": 8, "band_gap_eV": 0.95, "magnetic_order_without_4f_moments": "none"}, "notes_on_the_results": {"notes": ["The remaining notes are on the crystal's structure and ground state.", "The crystal lies 8 meV per atom above another structure of this formula, one built by analogy with a form of PrLuS₃, in space group Cmcm."]}, "run_times": {"this_property": ["Our DFT code, HSE06 single point with band energies (40 atoms, 6 k-points, bands at 3 k-points): 5.5 min on 32 vCPUs (AMD EPYC)."]}}